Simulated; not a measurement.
{"formula": "K3La2DyTe6", "space_group": "C2/m", "property": "effective masses", "method": {"name": "r²SCAN+rVV10 without spin–orbit coupling or phonons, as the bare bands' conductivity masses, averaged over each edge's carriers at 300 K", "program": "Our DFT code and BoltzTraP2 26.3.1", "known_error": "We have no test with 4f electrons in the core, and in our tests against HSE06 with spin–orbit coupling, r²SCAN's mean masses were 8% off for the electrons of 12 semiconductors and 13% off for the holes of nine, which were mostly too light."}, "notes": ["A carrier's mass is the harmonic mean over directions.", "The distance to the next band is the least at one k-point, among the states within 0.1 eV of the edge.", "Spin–orbit coupling on its heavy atoms can change the masses markedly.", "Real 4f levels, which are left out, can lie within the gap, and then take the place of a band edge.", "Coordinates of k are in the reciprocal axes of the conventional cell.", "The remaining notes are on the crystal's structure and ground state.", "Dy is calculated as trivalent, with its 4f electrons held in the core, so their moment and levels are left out. Its PAW file is pslibrary's, regenerated with an added f projector that was set by agreement with VASP.", "The gap in r²SCAN+rVV10 is typically 20 to 30% too narrow, by our tests.", "With spin–orbit coupling a gap in r²SCAN+rVV10 is usually too narrow, so it needn't be nearer the real one than the gap without.", "The ground state's values with spin–orbit coupling are our DFT code's without it, plus the changes that VASP finds in r²SCAN, since our DFT code can't add it with our PAW files that hold 4f electrons in the core."], "caution": "The crystal's structure or ground state is in some doubt; see the notes after the results.", "structure": {"cell": {"a": 7.981, "b": 13.825, "c": 8.514, "beta": 108.24}, "sites": [["K", "2a", 0, 0, 0], ["K", "4g", 0, 0.33, 0], ["La", "4h", 0, 0.1662, 0.5], ["Dy", "2d", 0, 0.5, 0.5], ["Te", "4i", 0.2513, 0, 0.718], ["Te", "8j", 0.2332, 0.339, 0.717]], "relaxed_in": "r²SCAN+rVV10", "starting_structure": "a calculated one from the Alexandria database"}, "values": {"electron_mass_mₑ": 0.56, "electron_masses_by_direction_mₑ": {"at 2° from the normal to the ab plane": 0.7, "across that direction": 0.51}, "electron_density_of_states_mass_mₑ": 1.4, "effective_density_of_conduction_states_at_300_K_per_cm3": 4.2e+19, "conduction_bottom_at": "zone-boundary point k = (0, 1, 0)", "distance_to_the_next_conduction_band_eV": 0.15, "hole_mass_mₑ": 0.7, "hole_masses_by_direction_mₑ": {"along a": 0.52, "along b": 0.52, "normal to the ab plane": 2.4}, "hole_density_of_states_mass_mₑ": 1.2, "effective_density_of_valence_states_at_300_K_per_cm3": 3.5e+19, "valence_top_at": "Γ", "distance_to_the_next_valence_band_eV": 0.0}, "ground_state": {"method": "r²SCAN+rVV10", "program": "our DFT code", "energy_above_hull_meV_per_atom": 5, "magnetic_order_without_4f_moments": "none"}, "notes_on_the_results": {"notes": ["Two bands meet at the valence top, to within 5 meV.", "The remaining notes are on the crystal's structure and ground state.", "The ground state's band edges weren't searched for again with spin–orbit coupling, so its gap with that may be too wide."]}, "run_times": {"this_property": ["Our DFT code, r²SCAN+rVV10 single point with band energies, 6 runs (12 atoms, 3×3×3 k-mesh): from 14 s (bands at 39 k-points) to 47 s (bands at 320 k-points) on 16 vCPUs, summing to 2.7 min.", "BoltzTraP2, band interpolation and Boltzmann transport (12 atoms, 6 bands, 797 irreducible k-points): 26 s on 4 vCPUs (AMD EPYC).", "Together these used 45 vCPU-minutes."]}}